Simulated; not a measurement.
{"formula": "Ca8LaPt6", "space_group": "R-3", "property": "optical response and colour of a metal", "method": {"name": "r²SCAN", "program": "dft", "known_error": "In our tests on 21 metals, its reflectance near 633 nm missed the measured one by 4 percentage points in the median, but by 19 to 28 in copper, TiN and AuAl₂, and in an earlier test by 38 in VN."}, "notes": ["The spectrum is that of independent particles, without local fields or spin–orbit coupling. The free electrons' damping isn't calculated, but taken as 0.1 eV. The transitions between bands are smeared by 0.1 eV, and their lifetimes, which would smooth peaks and dips, are left out.", "A reflectance is a flat surface's at normal incidence, and the colour is that of its mirror reflection in daylight. They and ε are means over polarisations. The film is free-standing and has that mean ε, and the sunlight is AM1.5G. The sphere is far smaller than the wavelength, and a value for a range is a mean over photon energy. The dip is the lowest clear local minimum from 390 to 750 nm, and its place is only rough.", "r²SCAN misplaces the f levels of La, so the transitions from or to them are unreliable.", "The lowest plasmon is taken as the first energy at which ε₁ rises through zero with an ε₂ under 2, or under 5 if that zero is sharp. The strongest peak of energy loss can lie far higher. Over 8 eV ε₁ often grazes zero, so the plasmon can be many eV wide, and another zero could have counted. Its energy hasn't been tested against measurement."], "values": {"unscreened_plasma_energy_of_free_electrons_eV": 2.64, "least_unscreened_plasma_energy_over_polarisations_eV": 2.55, "polarisation_of_plasmon_and_onset": "none, as they are those of the mean ε", "lowest_plasmon_eV": 10.29, "interband_onset_eV": null, "reflectance_percent": {"450 nm": 43, "550 nm": 29, "633 nm": 47, "650 nm": 52}, "permittivity_at_633_nm": {"ε1": -2.9, "ε2": 5.7}, "dip_in_reflectance": {"wavelength_nm": 570, "reflectance_percent": 28}, "interband_ε2": {"0.5 eV": 57, "0.75 eV": 45, "1 eV": 37, "1.25 eV": 25, "1.5 eV": 15, "2 eV": 5.4, "3 eV": 12, "5 eV": 5.6}, "plasmonic_quality_−ε1/ε2_at_633_nm": 0.5, "colour_CIELAB": {"L*": 64, "a*": 15, "b*": -12, "C*": 20}, "sunlight_absorbed_by_an_opaque_piece_percent": 46, "daylight_through_a_10_nm_film_percent": 53, "width_of_hyperbolic_range_eV": 0.0, "absorption_of_a_small_sphere_in_water_um2_per_um3": {"400 to 700 nm": 23, "700 to 1350 nm": 7.5}, "mean_interband_ε2_from_800_to_2500_nm": 34}, "structure": {"cell": {"a": 8.509, "c": 18.308}, "sites": [["Ca", "6c", 0, 0, 0.3387], ["Ca", "18f", 0.01, 0.3219, 0.2209], ["La", "3a", 0, 0, 0], ["Pt", "18f", 0.0021, 0.3272, 0.0552]], "relaxed_in": "r²SCAN", "starting_structure": "a calculated one from the Alexandria database"}, "ground_state": {"method": "r²SCAN", "program": "dft", "energy_above_hull_meV_per_atom": 35, "magnetic_order": "none"}, "notes_on_the_results": {"notes": ["The free electrons' plasma energy is 2.64 eV (2.5 across c and 2.8 along c). The mean ε₁ first rises through zero at 2.09 eV, but with an ε₂ of 5.3 that is too damped to count as a plasmon. The lowest zero that is sharp, or has little loss, is the plasmon at 10.29 eV.", "Up to 8 eV, the mean ε₂ of the transitions between bands has local peaks of 13 at 2.8 eV and 6.7 at 5.3 eV. It is already over 1 at 0.3 eV, the lowest energy that is looked at, so no onset is given. A clear window, in which it stays under 1 just above the plasmon, is looked for only where the plasmon lies under 5 eV.", "At 633 nm, by axis, ε is −3.8 + 6.0i across c and −0.94 + 5.2i along c. Depending on the polarisation, it reflects 52% across c and 36% along c, a contrast of 16 points.", "Between 0.5 and 5 eV, a small sphere of it in water absorbs with its most prominent peak at 1.99 eV, where its cross-section for each volume is 35 μm² per μm³ and ε is −3.0 + 5.7i for the polarisation that absorbs most. By 5 eV that cross-section has risen further, to 51. The sphere's plasmon needs ε₁ near −3.5 and a small ε₂.", "From 4.00 eV to 4.39 eV, ε₁ is negative for one polarisation and positive for another, and that is the widest of several such stretches. But to count as hyperbolic it has to be larger in size than ε₂ in both, and no such range is 0.05 eV wide. Within that stretch it comes nearest at 4.13 eV, where ε is −0.92 + 4.6i across c and 0.78 + 3.9i along c."]}, "run_times": {"this_property": ["r²SCAN single point with independent-particle optics (15 atoms, 162 k-points, 289 bands, k·p interpolation between the k-points): 65 s on 16 vCPUs (AMD EPYC)."]}}